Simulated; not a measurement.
{"formula": "SrPtAuIn", "space_group": "R3m", "property": "Mössbauer parameters", "of": {"nucleus": "197Au"}, "method": {"name": "r²SCAN", "program": "dft", "known_error": "Those of linear gold(I) were 11 to 38% too small, and those of square-planar gold(III) up to 1.9 mm/s off, most of all where the measured one is near zero."}, "notes": ["Spin–orbit coupling is left out, which can move the gradients at and beside Pt, Au and In. In our tests it moved some heavy elements' by next to nothing, and Bi's in Bi₂Se₃ by over half.", "The line was fitted to shifts from −1.47 to +2.45 mm/s, so one outside that range may be further off."], "values": {"sites": {"Au": {"isomer_shift_mm_per_s": null, "quadrupole_splitting_mm_per_s": 2.71, "Vzz_1e21_V_per_m2": 25.6, "asymmetry": 0, "Vzz_axis": "along c"}}}, "structure": {"cell": {"a": 4.675, "c": 15.621}, "sites": [["Sr", "3a", 0, 0, 0], ["Pt", "3a", 0, 0, 0.1995], ["Au", "3a", 0, 0, 0.7942], ["In", "3a", 0, 0, 0.5152]], "relaxed_in": "r²SCAN", "starting_structure": "a calculated one from the Alexandria database"}, "ground_state": {"method": "r²SCAN", "program": "dft", "energy_above_hull_meV_per_atom": 85, "magnetic_order": "none"}, "notes_on_the_results": {"notes": ["The parameters are for atoms at rest. Velocities are for the γ ray of 77.3 keV. The splitting has the sign of eQVzz, for the ground level's tabulated quadrupole moment Q of +547 mb (Stone, IAEA, INDC(NDS)-0833, 2021).", "At Au the isomer shift comes out as +3.87 mm/s.", "By Löwdin's projections in the DFT code, Au's d orbitals hold 9.68 electrons, and dxy + dx²−y² − (dxz + dyz)/2 − dz² is −0.04, with z along the axis of Vzz. These counts move charge from anions to cations, so they compare only between sites with like neighbours, and to about 0.03 electron. A positive imbalance makes Vzz more positive, but uneven p orbitals, which aren't counted, often outweigh it.", "The isomer shift is against a source in Pt, from the density at the nucleus by a straight line that is fitted to the measured shifts of 12 sites. It misses those by nearly a fifth of their range, so the shift isn't given as a value."]}, "run_times": {"this_property": ["r²SCAN single point with electric field gradients (4 atoms, 12,096 k-points): 6.3 min on 4 vCPUs (Intel Xeon).", "r²SCAN single point with electric field gradients on a coarser k-mesh as a check (4 atoms, 5,324 k-points): 32 s on 4 vCPUs (Intel Xeon).", "r²SCAN single point (4 atoms, 2,560 k-points): 34 s on 4 vCPUs (AMD EPYC).", "Together these used 30 vCPU-minutes."]}}